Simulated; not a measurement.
{"formula": "C6H12FeN8O8", "space_group": "P-1", "property": "band gap", "method": {"name": "HSE06, without phonons or spin–orbit coupling, but for the values that name the coupling", "program": "dft", "known_error": "In our tests on eight compounds of Cr, Fe, Co or Ni without moments, HSE06's gap was always wider than the measured one, by 0.5 to 2.3 eV, about as much as it lay above plain r²SCAN's."}, "notes": ["If this gap lies between the filled and the empty d levels of Fe, HSE06 may overstate it, since in pyrite it sets such levels over 1 eV farther apart than GW does (Zhang and Jiang, 2021, Front. Chem. 9, 747972).", "Coordinates of k are in the reciprocal axes of the conventional cell."], "caution": "The crystal's structure or ground state is in some doubt; see the notes after the results.", "structure": {"cell": {"a": 6.52, "b": 6.706, "c": 8.409, "alpha": 109.97, "beta": 89.68, "gamma": 107.39}, "sites": [["Fe", "1a", 0, 0, 0], ["C", "2i", 0.1384, 0.6901, 0.1041], ["C", "2i", 0.1464, 0.4863, 0.1027], ["C", "2i", 0.1182, 0.2045, 0.3826], ["O", "2i", 0.3194, 0.6101, 0.5243], ["O", "2i", 0.3126, 0.0683, 0.9848], ["O", "2i", 0.3615, 0.5623, 0.7654], ["O", "2i", 0.4199, 0.068, 0.6873], ["N", "2i", 0.0072, 0.2929, -0.0015], ["N", "2i", 0.0575, 0.1221, 0.2381], ["N", "2i", 0.1782, 0.2709, 0.5456], ["N", "2i", 0.2906, 0.4911, 0.6139], ["H", "2i", 0.2532, 0.8417, 0.189], ["H", "2i", 0.266, 0.4804, 0.188], ["H", "2i", 0.3584, 0.0798, 0.8732], ["H", "2i", 0.3258, 0.1246, 0.6366], ["H", "2i", 0.3837, 0.9087, 0.6206], ["H", "2i", 0.4157, 0.1856, 0.0767]], "relaxed_in": "r²SCAN+rVV10", "starting_structure": "a measured one from the Crystallography Open Database"}, "values": {"band_gap_eV": 2.89, "gap_type": "indirect, but nearly direct", "valence_top_at": "zone-boundary point k = (0.5, 0, 0)", "conduction_bottom_at": "zone-boundary point k = (0, 0, 0.5)", "least_direct_gap_eV": 2.9, "least_direct_gap_at": "zone-boundary point k = (0.5, 0, −0.5)", "band_gap_with_spin_orbit_eV": 2.88}, "ground_state": {"method": "r²SCAN+rVV10", "program": "dft", "energy_above_hull_meV_per_atom": 387, "band_gap_eV": 1.51, "magnetic_order": "none"}, "notes_on_the_results": {"notes": ["The gap with spin–orbit coupling is HSE06's, less the 0.01 eV that the coupling takes from the gap in r²SCAN on this structure.", "The remaining notes are on the crystal's structure and ground state.", "Its volume ends 12% smaller and its cell's b ends 7% shorter than in the measured structure from which it began. The calculation leaves out thermal and zero-point expansion.", "An atom of Fe has a shortest bond of 1.88 Å, against 2.08 in the starting structure. So it may have ended in a lower spin state than the real crystal's, and then the structure, moments and gap aren't the real one's."]}, "run_times": {"this_property": ["HSE06 single point with band energies (35 atoms, 36 k-points, bands at 6 k-points): 34 s on 16 vCPUs (AMD EPYC).", "r²SCAN single point, 2 runs (35 atoms): 7 s (36 k-points) and 13 s (120 k-points) on 16 vCPUs (AMD EPYC).", "r²SCAN single point with band energies, 2 runs (35 atoms, 36 k-points): 15 s (bands at 125 k-points) and 15 s (bands at 45 k-points) on 16 vCPUs (AMD EPYC).", "r²SCAN+SOC single point with band energies (35 atoms, 36 k-points, with a search for the band edges over many further k-points): 20 s on 16 vCPUs (AMD EPYC).", "Together these used 28 vCPU-minutes.", "Of these, the runs added for a study of the band edges with spin–orbit coupling (methods run: r²SCAN, r²SCAN+SOC) used 19 vCPU-minutes.", "A calculation may also rest on runs that weren't added for it."]}}